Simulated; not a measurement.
{"formula": "Sr8Rh2P", "space_group": "C2/m", "property": "Bader charges", "method": {"name": "r²SCAN, with Bader's analysis of the density", "program": "our DFT code", "known_error": "In our tests on over 100 crystals, our DFT code's and VASP's mean charges of an element differed by 0.01 e in the median, and by about 0.3 e at most, in perchlorates, where our DFT code's match a calculation with all the electrons."}, "notes": ["Sites are numbered by element in the order of the structure's list, and are given only where an element's atoms differ by 0.05 e or more.", "A Bader charge is not an oxidation state: in a salt it's usually smaller, and in an alloy it also counts how the atoms share the space.", "Our own script averages the atoms' charges, and gives any maximum of the density on a bond between two like atoms of a non-metal or metalloid to those atoms."], "caution": "Some of these results are doubtful; see the notes after them.", "values": {"mean_charges_e": null}, "structure": {"cell": {"a": 13.167, "b": 9.431, "c": 7.377, "beta": 106.92}, "sites": [["Sr", "4i", 0.1512, 0, 0.7706], ["Sr", "4i", 0.4262, 0, 0.2489], ["Sr", "8j", 0.1463, 0.2009, 0.2786], ["Rh", "4i", 0.3147, 0, 0.5483], ["P", "2a", 0, 0, 0]], "relaxed_in": "r²SCAN", "starting_structure": "a calculated one from the Alexandria database"}, "ground_state": {"method": "r²SCAN", "program": "our DFT code", "energy_above_hull_meV_per_atom": 88, "magnetic_order": "none"}, "notes_on_the_results": {"notes": ["A run for this analysis departs from the ground state's: a moment differs by 0.27 μB. So one of the two isn't converged, or they are in different states. For that reason its figures, which follow, don't count as the crystal's values.", "Bader charges, in e, as each element's mean: Sr +0.98, Rh −2.82 and P −2.19.", "Where an element's atoms differ, their charges by site are: Sr1 +0.84, Sr2 +0.86 and Sr3 +1.11.", "The atoms' regions have mean volumes, in Å³, of: Sr 33.1, Rh 62.7 and P 48.4.", "The remaining notes are on the crystal's structure and ground state.", "No moments are counted, by the atomic spheres and the net moment, but the run that gives the ground state's energy is spin-polarised, which the real crystal may not be. Its spin density's absolute value adds up to 0.18 μB per atom. Other results here may be for a state without spin."]}, "run_times": {"this_property": ["Our DFT code, r²SCAN single point with Bader charges (11 atoms, 196 k-points, spin-polarised): 4.4 min on 16 vCPUs (Intel Xeon)."]}}